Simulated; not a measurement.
{"formula": "AgCuInGaTe4", "space_group": "I-4", "property": "point defect", "of": {"defect": "F on Te's site"}, "method": {"name": "r²SCAN+rVV10 supercell at one k-point, searched from several starting structures in PBEsol, corrected for its size, and set against HSE06's band edges", "program": "VASP 6.6.1, with our DFT code for the band edges and the permittivity, and pydefect 0.10.1 for the correction", "known_error": "Twenty donors' levels were 0.15 eV from measured ones on average, but the seven deeper than 0.1 eV were 0.4 off and the worst 1.4; formation energies were 0.5 eV off for Schottky and Frenkel pairs, nearly all in halides, and a like calculation of neutral oxygen vacancies was 0.8 eV off."}, "notes": ["Charges from +1 to −1 were calculated, in a supercell of 48 atoms whose images lie 11.6 Å apart. There, at one mean-value k-point, away from Γ, VASP relaxed eleven defect structures with PBEsol, and then, with r²SCAN+rVV10, the best at each charge that the defect held. A relaxation stops, often at its first step in the second functional, once it is predicted to gain under 4 meV more in the first or 8 meV in the second, and that gain is counted. One that runs out of steps may have up to 50 meV left. The size correction (after Kumagai and Oba) uses a static permittivity of 12.8 to 13.4 by axis.", "F₂ is taken as no richer than at 1000 K and 1 bar, and all else is at 0 K.", "Only the nearest neighbours are listed, so longer bonds may be left out.", "The remaining notes are on the crystal's structure and ground state.", "r²SCAN+rVV10 puts Cu's and Ag's filled d levels too high, so such a compound's gap is typically 0.6 to 1.1 eV too narrow, and can close.", "With spin–orbit coupling a gap in r²SCAN+rVV10 is usually too narrow, so it needn't be nearer the real one than the gap without."], "caution": "Some of these results are doubtful; see the notes after them.", "structure": {"cell": {"a": 6.256, "c": 12.25}, "sites": [["Ag", "2a", 0, 0, 0], ["Cu", "2c", 0, 0.5, 0.25], ["In", "2d", 0, 0.5, 0.75], ["Ga", "2b", 0, 0, 0.5], ["Te", "8g", 0.2241, 0.2581, 0.3744]], "relaxed_in": "r²SCAN+rVV10", "starting_structure": "a calculated one from the Materials Project"}, "values": {"host_band_gap_eV": 1.1, "stable_charges": [1, -1], "transition_levels": [{"charges": "+1/-1", "above_valence_band_eV": 0.52, "below_conduction_band_eV": 0.59}], "formation_energy_with_fermi_level_at_valence_band_top_eV": {"+1": 1.36, "-1": 2.4}, "formation_energy_with_fermi_level_in_mid_gap_eV": 1.85, "growth_for_these_energies": {"favours_the_defect": "most", "chemical_potentials_from_elements_at_0_K_eV": {"F": -3.79, "Te": -0.42}, "in_equilibrium_with": ["the phases into which the crystal would decompose, in its place", "elemental Ag", "solid AgInTe₂ from the Materials Project", "solid CuGaTe₂ from the Materials Project", "solid GaF₃ from the Materials Project", "solid GaTe from the Materials Project", "solid CuInTe₂ from the Materials Project"]}}, "ground_state": {"method": "r²SCAN+rVV10", "program": "our DFT code", "energy_above_hull_meV_per_atom": 5, "magnetic_order": "none"}, "notes_on_the_results": {"notes": ["Aligned by the mean electrostatic potential, HSE06's valence-band top lies 0.35 eV below r²SCAN+rVV10's, and its conduction-band bottom 0.18 eV above r²SCAN+rVV10's, whose gap is 0.57 eV with the supercell's settings. These values leave out spin–orbit coupling, which narrows the ground state's gap by 0.18 eV. Unless it is said below, a deep level stays put while those edges move, so its depth changes by that edge's shift.", "The level (+1/−1) takes more than one electron at once (negative U), and there the charge 0 lies 0.48 eV higher.", "At a charge of +1, it has 1 Ga at 1.95 Å and 1 In at 2.27 Å, where Te had 1 Cu at 2.57 Å, 1 Ga at 2.63 Å, 1 Ag at 2.76 Å and 1 In at 2.81 Å (of which 1 Ag is now 3.99 Å away and 1 Cu is now 4.01 Å away), and lies 1.1 Å off the site. At a charge of −1, it has 1 Ga at 1.86 Å and 1 In at 2.44 Å, where Te had 1 Cu at 2.57 Å, 1 Ga at 2.63 Å, 1 Ag at 2.76 Å and 1 In at 2.81 Å (of which 1 Ag is now 3.54 Å away and 1 Cu is now 3.57 Å away), and lies 1.1 Å off the site, and one In atom has moved 1.5 Å towards the defect's site.", "These energies put the crystal 5 meV per atom above its competing phases of other formulas, which is within the functional's error, so it is taken as level with them, which narrows the chemical potentials' range or fixes them.", "These numbers aren't settled, and are only for information. With the Fermi level at the valence-band top, the formation energy came out at 2.36 eV at a charge of 0."]}, "run_times": {"this_property": ["Our DFT code, r²SCAN single point, 2 runs (8 atoms): 13 s (36 k-points) and 27 s (144 k-points) on 4 vCPUs (Intel Xeon Platinum 8488C).", "Our DFT code, r²SCAN single point with band energies, 3 runs (8 atoms): from 14 s (5×5×5 k-mesh, bands at 3 k-points) to 46 s (75 k-points, bands at 4 k-points) on 4 vCPUs, summing to 1.7 min.", "Our DFT code, HSE06 single point with band energies (8 atoms, 75 k-points, bands at 1 k-point): 69 s on 16 vCPUs (Intel Xeon).", "Our DFT code, r²SCAN DFPT Γ-point phonons, permittivity and Born charges with their ground state (8 atoms, 144 k-points, further k-points of its own for the field's response): 2.8 min on 16 vCPUs (Intel Xeon).", "pydefect, finite-size charge corrections, 10 runs: 2 to 3 s each on 4 vCPUs (AMD EPYC), summing to 24 s.", "Its runs, timed or not, include those on the perfect crystal, and any on an element, but not those behind its hull of competing phases."]}}